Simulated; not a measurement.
{"formula": "Bi4GeS7", "space_group": "Cm", "property": "surface energy and band edges", "of": {"face": "(0 1 0)", "termination": "Bi4GeS7, with Bi4GeS7 at 1.97 Å beneath it as cut"}, "method": {"name": "r²SCAN+rVV10 on a slab, with HSE06 for the band edges that are marked so", "program": "dft", "known_error": "In our tests on ten faces, ionisation energies were on average 0.4 eV off in HSE06 and 0.8 in r²SCAN, and up to 1.1 and 1.7 too low (MgO), and seven faces' affinities 0.3 and 0.4 eV off on average, and up to 0.9 and 1.2; the surface energy is untested."}, "notes": ["The slab is bare and stoichiometric. A learned potential (PET-OMat) chose its cut and starting positions, from which r²SCAN+rVV10 relaxed it, with its middle held. A reconstruction may have been missed.", "The remaining notes are on the crystal's structure and ground state.", "The ground state's two gaps alone don't show whether spin–orbit coupling has inverted the bands.", "Without spin–orbit coupling, the gap in r²SCAN+rVV10 of a compound of Pb, Bi or Po can be far wider than the real one, as it is in PbTe and Bi₂Te₃.", "With spin–orbit coupling a gap in r²SCAN+rVV10 is usually too narrow, unless the bands are inverted, so it needn't be nearer the real one than the gap without."], "caution": "Some of these results are doubtful; see the notes after them.", "structure": {"cell": {"a": 12.954, "b": 3.948, "c": 11.982, "beta": 105.05}, "sites": [["Bi", "2a", 0, 0, 0], ["Bi", "2a", 0.1419, 0, 0.426], ["Bi", "2a", 0.3061, 0, 0.1527], ["Bi", "2a", 0.6611, 0, 0.7484], ["Ge", "2a", 0.8962, 0, 0.5712], ["S", "2a", 0.0243, 0, 0.7722], ["S", "2a", 0.2789, 0, 0.6389], ["S", "2a", 0.3456, 0, 0.9436], ["S", "2a", 0.5272, 0, 0.5316], ["S", "2a", 0.662, 0, 0.0276], ["S", "2a", 0.7525, 0, 0.3532], ["S", "2a", 0.9615, 0, 0.2131]], "relaxed_in": "r²SCAN+rVV10", "starting_structure": "a calculated one from the Alexandria database", "slab": {"atoms": 108, "thickness_A": 17.8, "surface_cell": {"a": 11.98, "b": 12.95, "gamma": 74.9}}}, "values": {"surface_energy_J_per_m2": 0.53, "ionisation_energy_eV": 5.07, "electron_affinity_eV": 4.05, "ionisation_energy_hse06_eV": 5.23, "electron_affinity_hse06_eV": 3.91, "gap_at_face_eV": 1.02, "tensile_surface_stress_averaged_over_directions_N_per_m": 0.0, "outer_atoms_move_out_from_slab_middle_A": {"Bi": -0.12, "Ge": -0.2, "S": {"least": -0.17, "greatest": 0.23}}}, "ground_state": {"method": "r²SCAN+rVV10", "program": "dft", "energy_above_hull_meV_per_atom": 49, "magnetic_order": "none"}, "notes_on_the_results": {"notes": ["The surface stress isn't converged with thickness: a thinner slab gives 0.6 N/m.", "The cut breaks 10.7 Bi–S (2.71 to 3.00 Å) and 2.7 Ge–S (2.72 to 2.74 Å) bonds per nm², besides 1.3 Bi–S (3.32 Å) contacts, for the two new faces together.", "The values leave out spin–orbit coupling, which takes the crystal's gap from 1.02 to 0.31 eV, and can move both band edges. If it inverts the bands, the real face may have states that cross the gap.", "The remaining notes are on the crystal's structure and ground state.", "The crystal's relaxation moved far from the starting structure.", "The crystal's strongest bonds, judged by their lengths, formed layers before its relaxation, and now form a three-dimensional network."]}, "run_times": {"this_property": ["The learned potential PET-OMat, first guess at the structure, which DFT may not use (12 atoms): 14 s on 4 vCPUs (AMD EPYC).", "The learned potential PET-OMat, screening and relaxations of candidate slabs, 6 runs (at most 128 atoms): from 57 s (1 face) to 3.8 min (14 faces) on 16 vCPUs, summing to 10 min.", "r²SCAN+rVV10 single point, 36 runs: from 9 s (24 atoms, 21 k-points) to 6.9 min (120 atoms, 28 k-points, cell with vacuum) on 16 vCPUs (AMD EPYC), summing to 49 min.", "r²SCAN+rVV10 single point, 5 runs (12 atoms): from 15 s (48 k-points) to 18 s (60 k-points) on 4 vCPUs (AMD EPYC), summing to 83 s.", "r²SCAN+rVV10 relaxation in a fixed cell, 6 runs (cell with vacuum): from 64 s (36 atoms, 5 k-points, 14 steps) to 12 min (120 atoms, 6 k-points, 16 steps) on 16 vCPUs (AMD EPYC), summing to 21 min.", "r²SCAN+rVV10 single point with band energies, 3 runs (cell with vacuum): from 1.7 min (60 atoms, 16 k-points, bands at 16 k-points) to 5.0 min (120 atoms, 8 k-points, bands at 11 k-points) on 16 vCPUs (AMD EPYC), summing to 11 min.", "r²SCAN+rVV10 single point with band energies, 2 runs (12 atoms, bands at 1 k-point): 11 s (36 k-points) and 17 s (81 k-points) on 4 vCPUs (AMD EPYC).", "HSE06 single point with band energies (12 atoms, 81 k-points, bands at 6 k-points): 59 s on 16 vCPUs (AMD EPYC).", "HSE06 single point (72 atoms, 4 k-points, cell with vacuum): 7.5 min on 16 vCPUs (AMD EPYC).", "Together these used 26 vCPU-hours.", "These runs were for 10 cuts of its faces together."]}}